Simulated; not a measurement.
{"formula": "BaCu2GeSeS3", "space_group": "P1", "property": "elastic stiffness", "method": {"name": "r²SCAN, from the stresses under small strains with the atoms relaxed, at 0 K", "program": "dft", "known_error": "In our tests of r²SCAN on semiconductors and insulators without moments, the bulk modulus was typically 6% from the measured one (167 crystals), and the shear modulus 4%, mostly too high (57)."}, "notes": ["The remaining notes are on the crystal's structure and ground state.", "r²SCAN puts Cu's and Ag's filled d levels too high, so such a compound's gap is typically 0.6 to 1.1 eV too narrow, and can close."], "caution": "Some of these results are doubtful; see the notes after them.", "structure": {"cell": {"a": 6.283, "b": 6.287, "c": 6.332, "alpha": 60.86, "beta": 80.69, "gamma": 61.14}, "sites": [["Ba", "1a", 0, 0, 0], ["Cu", "1a", 0.3333, 0.4901, 0.6599], ["Cu", "1a", 0.6691, 0.4962, 0.3522], ["Ge", "1a", 0.5043, 0.9819, 0.513], ["Se", "1a", 0.4884, 0.3818, 0.1643], ["S", "1a", 0.1747, 0.9377, 0.5024], ["S", "1a", 0.5076, 0.0394, 0.8345], ["S", "1a", 0.8398, 0.6135, 0.5195]], "relaxed_in": "r²SCAN", "starting_structure": "a calculated one from the Open Quantum Materials Database"}, "values": {"bulk_modulus_GPa": null, "shear_modulus_GPa": null, "young_modulus_GPa": null, "poisson_ratio": null, "elastically_stable": null, "elastic_constants_GPa": null, "density_g_per_cm3": 4.47}, "ground_state": {"method": "r²SCAN", "program": "dft", "energy_above_hull_meV_per_atom": 49, "magnetic_order": "none"}, "notes_on_the_results": {"notes": ["A strain of about 1% moves atoms by up to 0.82 Å, and that cell ends about 11 meV per atom below the relaxed crystal. So the crystal is unstable, or only a small barrier keeps it from a lower structure, and there are no reliable elastic constants. Atoms of the site Cu2, counting that element's sites in the structure's order, move furthest, one of them roughly along [1−10], under the strain ε₂ = −1% (x along a and y in the plane of a and b).", "A linear fit to the stresses all the same gives, in GPa, C₁₁ = −26.8, C₁₂ = −74.3, C₁₃ = 54.6, C₂₂ = −33.0, C₂₃ = 46.6, C₃₃ = 15.5, C₄₄ = 19.2, C₅₅ = 13.7, C₆₆ = 16.6, C₁₄ = 3.2, C₁₅ = −0.3, C₁₆ = 27.5, C₂₄ = −0.3, C₂₅ = 2.4, C₂₆ = 20.4, C₃₄ = 0.3, C₃₅ = −0.5, C₃₆ = −8.6, C₄₅ = 2.5, C₄₆ = 0.4, C₅₆ = 3.3 (atoms relaxed under strains of about 1%, x along a and y in the plane of a and b). By those the crystal would be mechanically unstable, but such a fit can't show that it is. These numbers may be far off, and don't count as results.", "That fit includes the lower structure's stress, so its numbers aren't this crystal's."]}, "run_times": {"this_property": ["r²SCAN relaxation in a fixed cell for the elastic constants, 12 runs (8 atoms, 7×7×7 k-mesh): from 44 s (7 steps) to 2.6 min (13 steps) on 16 vCPUs (AMD EPYC), summing to 16 min."]}}